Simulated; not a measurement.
{"formula": "Ni3MnS4", "space_group": "P-43m", "property": "magnetic ground state among collinear orders", "method": {"name": "r²SCAN", "program": "dft", "known_error": "On metals of V to Ni other than oxides and halides in our tests, it told rightly whether a magnet has a net moment or is an antiferromagnet in 82 of 96, made strong magnets' net moments 14% too large on average, and gave moments to 13 of 22 that have no magnetic order. Its competing phases and elements may have used any of our builds. Put on one zero, their energies agreed within 0.13 meV per atom in nine of ten, but about one magnetic run in fifty ended in another state."}, "notes": ["The moments are spins alone, and a site's is that within a sphere whose radius is about 0.4 of its atom's shortest bond.", "Moments that are too large can reverse the polarisation's sign, as they do in iron.", "In our tests r²SCAN made most magnetic metals' net moments too large, a few by over half. A weak moment can be several times too large, and even a large one may not be real.", "Without a U, r²SCAN can turn an insulating sulfide or selenide with moments into a metal, as r²SCAN did GaV₄S₈ in our tests, though most such metals had no gap in HSE06 either."], "caution": "Some of these results are doubtful; see the notes after them.", "values": {"magnetic_order": "ferrimagnetic", "kind_of_order_is_decided_in_this_method": false, "net_moment_μB_per_formula_unit": 0.8, "magnetisation_T": 0.069, "site_moments_μB": {"Ni": 0.61, "Mn": -1.5, "S": 0.1}, "spin_polarisation_at_fermi_level_percent": -56, "list_of_orders": [{"order": "spins opposed in all of the Mn–Ni pairs at 2.55 Å, 1/3 of the Ni–Ni pairs at 5.11 Å and 1/3 of the Mn–Mn pairs at 5.11 Å (0.3 μB on only 2/3 of the Ni and 0.8 μB on Mn)", "energy_meV_per_magnetic_atom": -1.1}, {"order": "spins opposed in all of the Mn–Mn pairs at 5.11 Å (no moment on Ni and 0.7 μB on Mn)", "energy_meV_per_magnetic_atom": -0.5}, {"order": "the ground state's order (spins opposed in all of the Mn–Ni pairs at 2.55 Å, none of the Ni–Ni pairs at 5.11 Å and none of the Mn–Mn pairs at 5.11 Å)", "energy_meV_per_magnetic_atom": -0.4}, {"order": "no moments", "energy_meV_per_magnetic_atom": 0}]}, "structure": {"cell": {"a": 5.134}, "sites": [["Ni", "3c", 0, 0.5, 0.5], ["Mn", "1b", 0.5, 0.5, 0.5], ["S", "4e", 0.2563, 0.2563, 0.2563]], "relaxed_in": "r²SCAN", "starting_structure": "a calculated one from the Alexandria database"}, "ground_state": {"method": "r²SCAN", "program": "dft", "energy_above_hull_meV_per_atom": 115}, "notes_on_the_results": {"notes": ["By their coarse meshes of k-points, the list's energies can be several meV off.", "The polarisation is averaged over about 0.1 eV, and is negative since it favours the minority spin.", "The magnetic order is undecided, since the lowest states are too close to rank with confidence. One of them has opposed spins and no net moment, and the values are for another. Spins are opposed in all of the Mn–Ni pairs at 2.57 Å and in none of the Ni–Ni pairs at 3.63 Å.", "This is the lowest state found from 14 collinear starts. The list's distances and energies, per Ni or Mn atom, are from rougher runs with fewer k-points, on the structure relaxed from parallel spins. With the two compared states relaxed and with the full k-points, this state lies 4.1 meV per Ni or Mn atom below the state without moments. The order that is lowest in the list ends 0.9 meV per Ni or Mn atom above this one.", "It isn't a half-metal: the majority spin has a gap of 0.80 eV, but the Fermi level lies 0.24 eV below it."]}}